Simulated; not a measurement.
{"step": "HI* → H* + I*", "covered_by": "(EtCp)*, 3 in the cell, or 1.9 a nm²", "abbreviations": {"EtCp": "ethylcyclopentadienyl, C7H9"}, "face": "Rh(111)", "about": "Part of a network of reactions for the thermal atomic layer deposition of Rh on itself. The slab was cut from the crystal at rev-vdW-DF2's lattice (a = 3.811 Å), and is 6.6 Å thick, with its lowest 50% of atoms held. In rev-vdW-DF2's tests of this slab with Cl, CO and an adatom, a finer k-mesh than the energies' moved an energy of adsorption by up to 0.01 eV (0.6%), a wider cell (where the site was the same) by 0.04 eV (2.1%), and more held layers by 0.06 eV (3.0%), where the percentages are of those energies' mean size. The clean slab has no moment in rev-vdW-DF2, but r²SCAN+rVV10 has a magnetic state that is 3 meV an atom lower, which isn't used.", "method": "Plane-wave PAW DFT in our DFT code. rev-vdW-DF2 made the structures and vibrations, from starts that learned potentials proposed, and r²SCAN+rVV10, optB88-vdW and RPBE are single points on those structures. optB88-vdW is close kin to rev-vdW-DF2, so their agreement shows little. RPBE has no dispersion, so it binds large fragments too weakly, to the slab and to each other. A star marks what is adsorbed. Energies are electronic, with no zero-point energy unless they say so. PET-MAD ran with D3 dispersion. The slab is Rh100, with its lowest 50 atoms held, in a cell of 1.57 nm² by 25 Å, with a dipole correction. Its k-mesh is 2×2 shifted for structures and 3×3 for energies, which are extrapolated from a Gaussian smearing of 0.2 eV. Each energy had a search for lower electronic states. rev-vdW-DF2's also tested for a magnet, and the other methods have spin only where it found one. In a bond or a structure the slab's atoms are marked (s) and the layer's (l), and z is from the slab's highest atom under the layer alone. Atoms count as bonded within 1.22 times the sum of their covalent radii plus 0.1 Å, and hollows of different stacking aren't told apart. Wavenumbers are with the slab held still, so by the reduced mass the stretch of a bond to one of its atoms is too low, by up to about half where that atom is much the lighter. The layer is held still too, so the stretch of a heavy atom's bond to one of its light atoms can be several times too low. The layer's copies are spectators, and whatever the equation names is added to them. Every structure has that same count, which stay whole on the slab but are arranged anew, and its energy is taken against the layer alone, as its own search arranged it, which needn't be the lowest way. What is added can squeeze the spectators into the rest of a small cell, which can cost more than on a wide face at this coverage. Only a metal atom that is added, bare or in a complex, may bond to spectators, and not if one of its ligands is their like. Any other bond to one counts as another species, and so as another step. Whether such a layer would form, or last at a process's temperature, isn't tested here. Each reactant and product is at its lowest found, in a cell of its own with the whole layer.", "the_layer_alone_in_rev-vdW-DF2": {"copies_by_their_bonds": {"C to 1 Rh (×5)": 3}}, "search": "The learned potential PET-MAD began 18 scans and 40 guesses with the bonds half made, tried tops in 80 further arrangements of the spectators, and refined the lowest. DFT tried 3 of its lowest paths, and a lower one may exist. Moves between sites, of the spectators too, are taken to be faster than the step.", "known_errors": ["Against 15 barriers of small molecules on Ru, Rh, Ir and NiAl, derived from measurements (three are those of functionals that match molecular beams, one of them RPBE), the mean absolute error was 0.41 eV (46% of the mean size) in rev-vdW-DF2, 0.50 (55%) in r²SCAN+rVV10, 0.35 (39%) in optB88-vdW and 0.16 (18%) in RPBE. On average rev-vdW-DF2 put the 7 from the gas 0.56 eV (77%) too low, the 5 splittings on the surface 0.29 eV (31%) too low and the 3 recombinations 0.28 eV (22%) too high. In rev-vdW-DF2, 29 differences between them of over 0.2 eV (0.87 on average) were 58% off, and 86% had the right sign. So rev-vdW-DF2 missed our pass mark (0.2 eV and 25%, with differences under 50% off and 85% right in sign). RPBE met it. Trends between faces are barely tested. No measured case had a halogen, a precursor or a large ligand, or was on Mo or a silicide.", "That check is of clean faces. Among spectators only two values were checked, water's binding among O on Ru and CO's barrier to burning among O on Rh (with 0.44 of a layer, against the measured 0.5), and the mean absolute error was 0.18 eV (20% of the mean size) in rev-vdW-DF2, 0.33 (37%) in r²SCAN+rVV10, 0.18 (21%) in optB88-vdW and 0.27 (30%) in RPBE. These are too few for a pass.", "A lower arrangement may exist. A fragment that is no step's reactant has seldom had such a start.", "Of 161 random states and tops on covered faces, a search twice as long from another seed found one lower by over 0.1 eV for 29 (18%), by 1.12 eV at most, and only a higher one for 25. It found one for 1 of the 2 that had none.", "In 14 random cases with no spin in the narrower cells, VASP's r²SCAN+rVV10 gave the saddles' heights over their two ends within 0.008 eV of this program's on average (1.0% of their mean size), and 0.04 eV at worst."], "outcome": "The top is a saddle that was converged on DFT's forces, with a negative curvature along its mode. DFT relaxations from its two sides gave the structures before and after it. Those could stop at 0.05 eV/Å, so either may be a shelf and no true minimum. The saddle's mode hardly changes the reacting I–H distance, so it's mainly another motion, such as a turn, a slide or an approach to the slab.", "top_above_the_reactants_eV": {"covered": {"rev-vdW-DF2": 0.08, "r²SCAN+rVV10": 0.08, "optB88-vdW": 0.08, "RPBE": 0.11, "range": "0.03 eV, of values near zero (0.00 eV without RPBE)"}}, "top_above_the_free_molecule_eV": {"covered": {"rev-vdW-DF2": -0.47, "r²SCAN+rVV10": -0.57, "optB88-vdW": -0.48, "RPBE": 0.29, "range": "0.86 eV, 190% of their mean size (0.10 eV without RPBE)", "signs": "differ, but only by RPBE's"}}, "top_above_the_products_eV": {"covered": {"rev-vdW-DF2": 2.18, "r²SCAN+rVV10": 2.42, "optB88-vdW": 2.1, "RPBE": 2.1, "range": "0.32 eV, 15% of their mean size (0.32 eV without RPBE)"}}, "reaction_energy_eV": {"covered": {"rev-vdW-DF2": -2.1, "r²SCAN+rVV10": -2.34, "optB88-vdW": -2.02, "RPBE": -1.99, "range": "0.35 eV, 17% of their mean size (0.32 eV without RPBE)", "signs": "agree"}, "clean": {"rev-vdW-DF2": -2.03, "r²SCAN+rVV10": -2.27, "optB88-vdW": -1.93, "RPBE": -1.83}}, "rates": {"about": "By transition-state theory, at kT/h over the highest in free energy of the top and the two sides, with no tunnelling, diffusion or count of equivalent paths. Where two fragments meet, a constant is per site, and is to be multiplied by both coverages. The adsorbate's atoms vibrate harmonically on a rigid slab, with imaginary modes and those under 50 cm⁻¹ raised to that, which understates the entropy of what is loosely bound. They leave out the layer's own vibrations and the entropy of its arrangements.", "°C": [200, 300, 400], "forward": {"rev-vdW-DF2_zero_point_change_to_the_top_eV": -0.02, "rev-vdW-DF2_prefactor_over_the_top_at_300_°C_per_s": "4.6e+12", "log10_rate_constant_per_s": {"rev-vdW-DF2": [12.0, 12.1, 12.2], "r²SCAN+rVV10": [12.0, 12.1, 12.2], "optB88-vdW": [11.9, 12.1, 12.2], "RPBE": [11.6, 11.8, 12.0], "range": [0.4, 0.3, 0.2], "range_without_RPBE": [0.1, 0.0, 0.0]}}, "backward": {"rev-vdW-DF2_zero_point_change_to_the_top_eV": -0.04, "rev-vdW-DF2_prefactor_over_the_top_at_300_°C_per_s": "3.4e+13", "log10_rate_constant_per_s": {"rev-vdW-DF2": [-9.4, -5.3, -2.4], "r²SCAN+rVV10": [-11.9, -7.4, -4.2], "optB88-vdW": [-8.5, -4.6, -1.8], "RPBE": [-8.5, -4.6, -1.8], "range": [3.4, 2.8, 2.4], "range_without_RPBE": [3.4, 2.8, 2.4]}}, "from_the_gas": {"about": "Of an ideal gas that is trapped at every collision, and then either leaves or takes this step, on 15 sites a nm². It assumes a free way to where the path begins, which may be a ready hole in the layer, so the real chance may be orders of magnitude lower.", "collisions_per_site_and_s_at_10_Pa": [7100.0, 6500.0, 6000.0], "log10_chance_per_collision_if_the_way_in_is_free": {"rev-vdW-DF2": [0.0, 0.0, 0.0], "r²SCAN+rVV10": [0.0, 0.0, 0.0], "optB88-vdW": [0.0, 0.0, 0.0], "RPBE": [-5.3, -4.6, -4.1], "range": [5.3, 4.6, 4.1], "range_without_RPBE": [0.0, 0.0, 0.0]}}}, "in_rev-vdW-DF2": {"apart": {"HI*": "I to 1 Rh", "H*": "H to 3 Rh", "I*": "I to 3 Rh"}, "along_the_path": {"before": {"eV_against_the_top_on_the_structures_mesh": -0.08, "parting_I1–H2_Å": 1.7, "bonded": "I to 2 Rh"}, "top": {"eV_against_the_top_on_the_structures_mesh": 0.0, "parting_I1–H2_Å": 1.69, "bonded": "I to 1 Rh"}, "after": {"eV_against_the_top_on_the_structures_mesh": -2.04, "parting_I1–H2_Å": 4.11, "bonded": "I to 3 Rh; H to 3 Rh"}}, "at_the_top": {"bonds_to_the_slab_Å": {"I1–Rh(s)": [2.65]}, "own_bonds_Å": {"I1–H2": 1.69}, "bader_charge_e": 0.1, "bader_charges_e": {"I1": 0.16, "H2": -0.05}, "work_function_eV": {"the_layer_alone": 3.77, "with_it": 3.7}, "wavenumbers_cm-1": "373i 38 49 87 249 1713", "to_the_nearest_spectators_Å": ["H2–H(l) 1.98", "I1–H(l) 2.95", "I1–H(l) 3.00"], "structure_Å": "I1 0.00 0.00 2.39; H2 0.11 1.68 2.41; Rh(s) -0.64 0.11 -0.18; H(l) 1.56 3.02 2.64; H(l) -2.58 1.43 2.26; H(l) 2.61 -1.49 2.38"}}, "notes": ["On the clean face's lowest proposed path DFT found no saddle, as it only falls towards the products, so there is no top to compare.", "Some of the clean face's values are from a cell of another width.", "In RPBE the reactant lies above the free molecule at this structure, so barriers and rates from that state mean little there."], "doubts": ["The barrier to getting through the layer from the gas has no estimate here, and may be what limits this step.", "Some of these results are doubtful; see the notes after them."], "notes_on_the_results": {"doubts": ["In rev-vdW-DF2 1 of 2 starts of HI* on the clean face didn't stay as they were. The lowest of those became H* + I*, 1.99 eV below the given state, which may be short-lived."]}, "run_times": ["a search for a fragment's layers with the learned potential PET-MAD (196 atoms): 5,414 s on 16 vCPUs (AMD EPYC).", "anneals by molecular dynamics, and relaxations with a learned potential, and not DFT (148 atoms): 151 s on one shared H100.", "relaxations with a learned potential, and not DFT (148 atoms): 2 s on one shared H100.", "rev-vdW-DF2 relaxation of a slab in our DFT code, 4 runs (148 atoms): 280 to 813 s each on 16 vCPUs (AMD EPYC).", "rev-vdW-DF2 single point on a slab in our DFT code, with a search for lower electronic states, 3 runs (148 atoms): 108 to 1,848 s each on 16 vCPUs (AMD EPYC, Intel Xeon).", "a search for a fragment's poses with the learned potential PET-MAD (102 atoms): 265 s on 16 vCPUs (Intel Xeon).", "a search for a step's saddles with the learned potential PET-MAD, 2 runs (102 to 150 atoms): 2,678 to 5,023 s each on 16 vCPUs (Intel Xeon).", "a search for a fragment's poses among spectators with the learned potential PET-MAD (150 atoms): 632 s on 16 vCPUs (AMD EPYC).", "rev-vdW-DF2 search for a saddle and its ends in our DFT code, with the learned potential PET-MAD choosing the steps (150 atoms): 2,719 s on 16 vCPUs (Intel Xeon).", "r²SCAN+rVV10 single point on a slab in our DFT code, with a search for lower electronic states, 2 runs (148 to 150 atoms): 562 to 676 s each on 16 vCPUs (AMD EPYC, Intel Xeon).", "optB88-vdW single point on a slab in our DFT code, with a search for lower electronic states, 2 runs (148 to 150 atoms): 161 to 185 s each on 16 vCPUs (AMD EPYC).", "RPBE single point on a slab in our DFT code, with a search for lower electronic states, 2 runs (148 to 150 atoms): 149 to 400 s each on 16 vCPUs (AMD EPYC, Intel Xeon).", "a run of our DFT code that needed more memory (150 atoms): 254 s on 16 vCPUs (AMD EPYC).", "rev-vdW-DF2 single point on a slab in our DFT code, with a search for lower electronic states (150 atoms): 827 s on 32 vCPUs (AMD EPYC).", "rev-vdW-DF2 force constants of an adsorbate by finite differences in our DFT code (150 atoms): 414 s on 16 vCPUs (AMD EPYC)."]}